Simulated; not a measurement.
{"material": "amorphous Er₀.₇Si₀.₃O₁.₆₅ on monolayer WS₂", "family": "amorphous insulators on monolayer channels", "design": {"channel": "WS2", "host": "Er", "guest": "Si", "share": 0.3, "nitrogen": 0}, "what": "one cell of amorphous Er₀.₇Si₀.₃O₁.₆₅", "formula": "Er28O66Si12", "method": "Quenched from the melt with the learned potential PET-MAD, which also gave the vibrations, and relaxed with its cell in r²SCAN (our DFT code). The gap with vibrations is from one snapshot, so its difference from the gap at rest is noisy. A gap is at Γ. It passes over one filled level for every 20 anions, and up to as many empty ones that are spread over fewer than ten atoms. The optical permittivity is from r²SCAN in VASP.", "check_against_measurements": {"summary": "This method failed its check, against 20 barriers for holes by photoemission on MoS₂ and WS₂ of one or more layers. A change of insulator was 1.31 eV off (root mean square), where 0.5 was allowed and predicting no change gives 1.28. The values were 1.0 eV off, and the worst, one each of TiO₂ and ZnO, 2.5 eV. Three changes of channel on silica were 0.95 eV off, against 0.57. Six conduction edges by internal photoemission were from 0.4 eV too low to 1.4 eV too high. These figures are from before hydrogen was tethered to the anions in the melt. The channel's gap, which the barrier for electrons subtracts, is unchecked, as are the density, the permittivity and the bonds.", "properties": {}}, "known_limit": "Where our DFT code holds a lanthanide's 4f shell in the core, it uses pslibrary's PAW files with an added f projector. That projector was set by agreement with VASP, so a repeat in VASP isn't wholly independent.", "caveats": ["The learned potential treated Er as Y. DFT has Er with its 4f shell in the core, so the edges leave out any 4f levels.", "By our own rule, a cell is partly crystallised if its cations' strongest Bragg peak is over half a perfect crystal's. Glassy ones have 0.15 to 0.4 of it, and some lie between.", "The hybrid's gaps of these glasses can miss those of real films by about 2 eV either way. Silica's is 9.9 eV against a measured 8.9 (Afanas'ev and Stesmans, 2000)."], "quench_ps": 13.8, "partly_crystallised": false, "density_g_cm3": 7.084, "optical_permittivity_zz": 3.33, "gap_ev": {"r2scan": 4.427, "hse06": 5.429, "dielectric_dependent_pbe0": 6.629, "dielectric_dependent_pbe0_with_vibrations": 6.433}, "cations": {"Er": {"anions_around": 6.607, "median_bond_angstrom": 2.278}, "Si": {"anions_around": 4.083, "median_bond_angstrom": 1.628}}, "largest_force_left_ev_angstrom": 0.022, "structure_from_learned_potential": {"lattice_angstrom": [[11.385, 0.0, 0.0], [0.0, 11.385, 0.0], [0.0, 0.0, 11.385]], "sites_fractional": [["Er", 0.6784, 0.0539, 0.1228], ["O", 0.1189, 0.7257, 0.935], ["O", 0.9007, 0.4678, 0.7567], ["Er", 0.1989, 0.3119, 0.4573], ["Si", 0.3228, 0.4459, 0.2398], ["O", 0.6675, 0.4578, 0.0293], ["O", 0.3697, 0.0145, 0.5981], ["Si", 0.6828, 0.1078, 0.5153], ["O", 0.4407, 0.3576, 0.7364], ["O", 0.9758, 0.9241, 0.5557], ["O", 0.3031, 0.9476, 0.3669], ["O", 0.3712, 0.5694, 0.1918], ["O", 0.8788, 0.8399, 0.9828], ["O", 0.8079, 0.4007, 0.2136], ["Si", 0.8186, 0.9141, 0.8801], ["Er", 0.0732, 0.3616, 0.796], ["Si", 0.9862, 0.8576, 0.6811], ["O", 0.1977, 0.2248, 0.8653], ["Er", 0.7673, 0.1977, 0.814], ["Er", 0.9796, 0.6133, 0.8745], ["O", 0.686, 0.3782, 0.7273], ["Er", 0.2362, 0.5708, 0.0067], ["Er", 0.2772, 0.7968, 0.835], ["Si", 0.6101, 0.7575, 0.856], ["O", 0.4276, 0.3442, 0.2421], ["O", 0.7604, 0.0342, 0.9269], ["O", 0.3866, 0.2598, 0.524], ["Er", 0.8643, 0.3693, 0.4008], ["O", 0.8608, 0.0996, 0.187], ["O", 0.1578, 0.5486, 0.801], ["O", 0.0177, 0.2805, 0.1662], ["O", 0.7876, 0.776, 0.4576], ["Er", 0.1891, 0.9329, 0.5292], ["Er", 0.3146, 0.197, 0.6983], ["O", 0.2005, 0.3616, 0.6481], ["Si", 0.4857, 0.2393, 0.1674], ["O", 0.4914, 0.8275, 0.8212], ["O", 0.0741, 0.0068, 0.3525], ["O", 0.4543, 0.8251, 0.213], ["Er", 0.3537, 0.9384, 0.0825], ["Er", 0.5006, 0.6744, 0.108], ["O", 0.1443, 0.1019, 0.6419], ["Er", 0.7821, 0.7334, 0.1355], ["Er", 0.1843, 0.2365, 0.0595], ["Er", 0.9717, 0.6953, 0.4168], ["Si", 0.4467, 0.6892, 0.5646], ["O", 0.5223, 0.0333, 0.0088], ["Er", 0.317, 0.5117, 0.7135], ["O", 0.4785, 0.5496, 0.5802], ["O", 0.9689, 0.5171, 0.3584], ["Si", 0.8065, 0.4216, 0.6615], ["Er", 0.7394, 0.698, 0.6226], ["Er", 0.4232, 0.1019, 0.4201], ["O", 0.9335, 0.7907, 0.2533], ["Er", 0.0959, 0.0571, 0.8372], ["O", 0.6415, 0.6695, 0.2401], ["O", 0.1919, 0.8879, 0.1951], ["O", 0.7734, 0.5148, 0.5575], ["O", 0.139, 0.6397, 0.1751], ["O", 0.2453, 0.9648, 0.9171], ["O", 0.719, 0.8426, 0.7969], ["O", 0.4475, 0.107, 0.8084], ["O", 0.916, 0.6188, 0.0596], ["O", 0.6354, 0.631, 0.7948], ["O", 0.2295, 0.4069, 0.1384], ["O", 0.2431, 0.0889, 0.1598], ["O", 0.8218, 0.2646, 0.0286], ["O", 0.6037, 0.2407, 0.9097], ["O", 0.8448, 0.3042, 0.5925], ["Er", 0.009, 0.4839, 0.1633], ["O", 0.242, 0.1515, 0.3654], ["O", 0.6285, 0.2618, 0.1497], ["Si", 0.7306, 0.3575, 0.1042], ["Si", 0.9311, 0.1893, 0.1009], ["O", 0.7159, 0.911, 0.2343], ["O", 0.2655, 0.4622, 0.3657], ["O", 0.3972, 0.5384, 0.8991], ["O", 0.3397, 0.7098, 0.6573], ["O", 0.6846, 0.099, 0.6611], ["O", 0.6251, 0.2286, 0.4673], ["O", 0.638, 0.7542, 0.9947], ["O", 0.4181, 0.2312, 0.0358], ["O", 0.1461, 0.7592, 0.4445], ["O", 0.3412, 0.7515, 0.0144], ["Er", 0.5372, 0.3667, 0.5738], ["Er", 0.967, 0.1451, 0.5768], ["O", 0.0637, 0.4458, 0.9743], ["O", 0.0165, 0.1223, 0.0084], ["O", 0.5936, 0.9991, 0.4798], ["O", 0.9549, 0.1978, 0.7707], ["Er", 0.0571, 0.795, 0.0997], ["O", 0.4946, 0.1143, 0.2328], ["Er", 0.5281, 0.9627, 0.6821], ["Er", 0.2752, 0.7383, 0.3013], ["Si", 0.2026, 0.0253, 0.2865], ["Er", 0.885, 0.9605, 0.3373], ["O", 0.0155, 0.2687, 0.4441], ["O", 0.5625, 0.7754, 0.588], ["O", 0.9271, 0.7285, 0.6904], ["O", 0.4224, 0.7193, 0.4291], ["Er", 0.5621, 0.4457, 0.868], ["O", 0.921, 0.9458, 0.7808], ["O", 0.8123, 0.0919, 0.4608], ["Si", 0.4963, 0.1511, 0.933], ["Er", 0.5951, 0.8091, 0.3608], ["O", 0.1237, 0.8667, 0.718]]}, "structure_after_r2scan": {"lattice_angstrom": [[11.34, -0.068, -0.143], [-0.068, 11.188, -0.144], [-0.143, -0.144, 11.23]], "sites_fractional": [["Er", 0.6789, 0.0507, 0.1231], ["O", 0.1109, 0.7343, 0.9335], ["O", 0.9076, 0.4694, 0.7508], ["Er", 0.1992, 0.315, 0.4597], ["Si", 0.3253, 0.4489, 0.2382], ["O", 0.6764, 0.4586, 0.0335], ["O", 0.3657, 0.0173, 0.5964], ["Si", 0.6777, 0.0999, 0.5187], ["O", 0.4447, 0.3583, 0.7414], ["O", 0.9727, 0.9245, 0.5498], ["O", 0.3023, 0.9485, 0.3657], ["O", 0.3707, 0.5777, 0.1981], ["O", 0.8764, 0.8356, 0.9869], ["O", 0.8186, 0.3975, 0.218], ["Si", 0.8195, 0.9105, 0.8816], ["Er", 0.0778, 0.3643, 0.7938], ["Si", 0.9848, 0.8578, 0.6762], ["O", 0.1989, 0.2288, 0.863], ["Er", 0.7695, 0.1939, 0.8181], ["Er", 0.9781, 0.6093, 0.8818], ["O", 0.6902, 0.3719, 0.734], ["Er", 0.2359, 0.5739, 0.0056], ["Er", 0.2687, 0.798, 0.8335], ["Si", 0.6072, 0.7531, 0.8534], ["O", 0.4338, 0.3499, 0.2443], ["O", 0.7607, 0.0321, 0.9297], ["O", 0.3837, 0.2629, 0.5272], ["Er", 0.8681, 0.382, 0.4054], ["O", 0.8651, 0.0977, 0.1843], ["O", 0.1696, 0.5529, 0.8111], ["O", 0.0279, 0.2813, 0.163], ["O", 0.779, 0.7699, 0.4566], ["Er", 0.1865, 0.9412, 0.5246], ["Er", 0.3154, 0.1987, 0.6981], ["O", 0.2048, 0.3677, 0.6511], ["Si", 0.4899, 0.24, 0.1706], ["O", 0.4897, 0.8269, 0.8212], ["O", 0.0726, 0.0092, 0.3494], ["O", 0.4534, 0.8293, 0.211], ["Er", 0.3532, 0.9415, 0.0821], ["Er", 0.4945, 0.6764, 0.1019], ["O", 0.1419, 0.1078, 0.6389], ["Er", 0.7778, 0.7284, 0.1376], ["Er", 0.1888, 0.2343, 0.0566], ["Er", 0.9698, 0.705, 0.4243], ["Si", 0.443, 0.6866, 0.5632], ["O", 0.5233, 0.0303, 0.0081], ["Er", 0.3255, 0.513, 0.7219], ["O", 0.4718, 0.5444, 0.5762], ["O", 0.973, 0.5272, 0.3624], ["Si", 0.8047, 0.4176, 0.6619], ["Er", 0.7368, 0.6949, 0.6198], ["Er", 0.4232, 0.1033, 0.4218], ["O", 0.9305, 0.7899, 0.2572], ["Er", 0.0979, 0.0591, 0.8313], ["O", 0.6359, 0.6667, 0.2356], ["O", 0.1896, 0.8914, 0.1895], ["O", 0.7639, 0.5088, 0.557], ["O", 0.1402, 0.6405, 0.172], ["O", 0.2487, 0.9712, 0.913], ["O", 0.7201, 0.8345, 0.7953], ["O", 0.4468, 0.1061, 0.8055], ["O", 0.9157, 0.6169, 0.0646], ["O", 0.63, 0.6225, 0.7916], ["O", 0.2367, 0.4083, 0.1275], ["O", 0.247, 0.0926, 0.1599], ["O", 0.8265, 0.2629, 0.0269], ["O", 0.6083, 0.2392, 0.9123], ["O", 0.8398, 0.3004, 0.5864], ["Er", 0.0141, 0.4857, 0.166], ["O", 0.2419, 0.1534, 0.3688], ["O", 0.6344, 0.2595, 0.1537], ["Si", 0.7369, 0.3549, 0.1063], ["Si", 0.9366, 0.1868, 0.0985], ["O", 0.7161, 0.9086, 0.2333], ["O", 0.2585, 0.4589, 0.3601], ["O", 0.4077, 0.5391, 0.9147], ["O", 0.3383, 0.7072, 0.6583], ["O", 0.6833, 0.0909, 0.6663], ["O", 0.6122, 0.2188, 0.474], ["O", 0.6365, 0.7508, 0.9945], ["O", 0.4212, 0.2309, 0.0359], ["O", 0.1472, 0.7649, 0.4413], ["O", 0.3346, 0.7542, 0.0117], ["Er", 0.5373, 0.3656, 0.5785], ["Er", 0.9639, 0.1493, 0.5733], ["O", 0.0589, 0.452, 0.9717], ["O", 0.0192, 0.1178, 0.0035], ["O", 0.5861, 0.9894, 0.48], ["O", 0.9555, 0.2003, 0.7677], ["Er", 0.0501, 0.7925, 0.1033], ["O", 0.4955, 0.114, 0.2355], ["Er", 0.5221, 0.9591, 0.6814], ["Er", 0.2749, 0.7444, 0.2991], ["Si", 0.2017, 0.0266, 0.2838], ["Er", 0.8846, 0.9641, 0.3334], ["O", 0.0147, 0.2754, 0.4466], ["O", 0.5615, 0.772, 0.5922], ["O", 0.9277, 0.725, 0.6767], ["O", 0.4201, 0.7201, 0.4268], ["Er", 0.5679, 0.445, 0.874], ["O", 0.9219, 0.9424, 0.7828], ["O", 0.8059, 0.0858, 0.4616], ["Si", 0.4987, 0.1496, 0.933], ["Er", 0.5934, 0.8072, 0.3596], ["O", 0.1237, 0.8718, 0.7126]]}, "run_times": ["r²SCAN and HSE06 on the channel in our DFT code, 2 runs (3 to 12 atoms): 22 to 28 s each on 16 vCPUs (AMD EPYC, Intel Xeon).", "melt, quench and vibrations of the glass with PET-MAD, 6 runs (106 atoms): 1,964 to 2,140 s each on 4 vCPUs (AMD EPYC).", "r²SCAN relaxation of the glass in our DFT code, 6 runs (106 atoms): 131 to 493 s each on 16 vCPUs (AMD EPYC, Intel Xeon).", "levels of the glass in our DFT code, once with HSE06 and twice with dielectric-dependent PBE0, 6 runs (106 atoms): 230 to 406 s each on 16 vCPUs (AMD EPYC, Intel Xeon).", "melt and quench of the film with PET-MAD, 16 runs (126 atoms): 1,386 to 2,159 s each on 4 vCPUs (AMD EPYC).", "relaxation of the sheet on the film with PET-MAD and D3, 16 runs (162 atoms): 389 to 537 s each on 4 vCPUs (AMD EPYC).", "r²SCAN+rVV10 relaxation of the stack in our DFT code, 16 runs (162 atoms): 60 to 355 s each on 16 vCPUs (AMD EPYC, Intel Xeon)."]}